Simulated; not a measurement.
{"material": "amorphous Hf₅₆Y₃₄Ta₁₀ oxide", "nominal_atomic_percent": {"Hf": 19.44, "O": 65.28, "Ta": 3.47, "Y": 11.81}, "how_its_cells_were_made": "The learned potential PET-MAD-S 1.6 cooled 6 melts of about 100 atoms (starting temperature 4300 to 4500 K) at 97 to 300 K/ps, with its pressure corrected to DFT's, to 45% of their starting temperature, and then to 300 K in a few ps. VASP, in r²SCAN+rVV10 without spin, then relaxed each glass's atoms and volume at 0 K. Springs kept the hot anions from pairing. So fast a quench leaves more disorder than a real glass has, and the composition may really crystallise or unmix.", "cells": 6, "density": {"method": "The volume that VASP's r²SCAN+rVV10 gave after the learned potential's quench.", "known_error": "It was 4% from the measured density (root mean square) in 45 oxide glasses and dense films.", "g_per_cm3": 8.0}, "thermal_conductivity": {"method": "Calculated by the harmonic theory of Allen and Feldman, in r²SCAN+rVV10 without spin, by our plane-wave PAW DFT code. That relaxed each cell's atoms again at its volume, to 0.003 eV/Å, and found its force constants by perturbation theory, at 500 eV and Γ. They were interpolated to 4×4×4 wavevectors, with the long-ranged forces of the Born charges. A mode's diffusivity sums its couplings to the others by the heat flux, and we gave that sum's delta function a Gaussian's standard deviation of 1 to 1.1 meV, which is four spacings of the lower half of the modes. The modes have Bose–Einstein statistics, and the structure is frozen at every temperature. Anharmonicity, the long free paths of sound waves, any electrons' heat and a film's interfaces are left out.", "known_error": "It usually reads low, and it failed its check on films. For about 55 bulk oxide glasses at room temperature, it gave a median 0.8 of the measured value, and 0.65 to 1.1 for eight in ten. About a quarter of those were measured as diffusivities, which we multiplied by our own heat capacities. For 19 oxide and nitride films the median was 0.8 too, but that range was 0.5 to 1.6, and it predicted the changes between one laboratory's films no better than assuming none. In–Zn and In–Ga–Zn oxides read 0.45 to 0.75, and no oxide of Hf or Zr could be checked. Other temperatures are nearly unchecked, and the cold values can be much lower still, as Si₃N₄'s was at 100 K.", "numerical_tests": "In tests on three to fourteen oxide cells each, other k-points, a higher cutoff or HSE06 moved the value at 300 K by under 2%. Twice the atoms moved Al₂O₃'s by 2%, and SiO₂'s by −1 ± 8%. VASP's force constants, with our own sum, agreed within 3% in two cells.", "cautions": ["Some of these results are doubtful; see the notes after them."], "at_300_k_w_per_m_k": 0.839, "its_standard_error_over_the_cells": 0.02, "by_cell_at_300_k_w_per_m_k": {"1": 0.858, "2": 0.822, "3": 0.827, "4": 0.909, "5": 0.806, "6": 0.813}, "thermal_diffusivity_at_300_k_mm2_per_s": 0.338, "by_temperature_w_per_m_k": {"100 K": 0.426, "150 K": 0.584, "200 K": 0.699, "250 K": 0.781, "300 K": 0.839, "400 K": 0.911, "500 K": 0.95, "600 K": 0.973}, "notes_on_the_results": {"cautions": ["In cell 5, the Bragg reflections are near or over our limit for a glass, so there may be some crystalline order."]}}, "minimum_thermal_conductivity": {"method": "Cahill and Pohl's formula, for comparison, with the speeds of sound from Voigt's averages of VASP's r²SCAN+rVV10 elastic constants. For those a learned potential proposed how the ions follow a strain.", "known_error": "For about 75 oxides and nitrides, the value at 300 K was a median 1.0 times the measured one, and 0.7 to 1.6 for eight in ten. Such cells' Young's moduli average about a fifth under the measured ones, so the speeds are probably a tenth low.", "longitudinal_and_transverse_speeds_km_per_s": [4.84, 2.46], "at_300_k_w_per_m_k": 0.89, "at_high_temperature_w_per_m_k": 0.99}, "thermodynamics": {"method": "Our harmonic sums over the same r²SCAN+rVV10 modes of our DFT code, at constant volume.", "known_error": "They weren't checked against measurements. They leave out anharmonicity, expansion, the glass transition and the configurational entropy.", "heat_capacity_j_per_g_k": {"100 K": 0.133, "150 K": 0.197, "200 K": 0.247, "250 K": 0.284, "300 K": 0.31, "400 K": 0.343, "500 K": 0.362, "600 K": 0.373}, "vibrational_entropy_at_300_k_j_per_k_and_mole_of_atoms": 20.9, "zero_point_energy_mev_per_atom": 65.3}, "vibrations": {"method": "Our sums over the same harmonic r²SCAN+rVV10 modes and Allen–Feldman diffusivities of our DFT code, with the cells pooled. A participation ratio is 1 where all atoms share a mode's energy equally.", "known_error": "They weren't checked against measurements. In four cells of various glasses, VASP's wavenumbers agreed within about 5 cm⁻¹ (root mean square). So small a cell describes the lowest band poorly, and overstates a localised mode's participation ratio.", "columns": ["per cent of the modes", "their mean diffusivity in mm²/s", "per cent of the conductivity at 300 K", "their mean participation ratio at Γ", "per cent of the infrared intensity at Γ, by the Born charges of every cell"], "by_wavenumber_per_cm": {"0 to 50": [2.0, 0.787, 5.9, 0.18, 0.2], "50 to 100": [8.1, 0.48, 14.8, 0.25, 1.0], "100 to 150": [10.6, 0.402, 15.9, 0.28, 2.0], "150 to 200": [9.4, 0.356, 12.1, 0.34, 4.5], "200 to 250": [8.8, 0.294, 9.0, 0.36, 7.8], "250 to 300": [7.7, 0.275, 7.0, 0.37, 11.4], "300 to 350": [6.9, 0.289, 6.3, 0.33, 16.4], "350 to 400": [6.7, 0.29, 5.7, 0.33, 13.6], "400 to 450": [7.0, 0.301, 5.8, 0.32, 11.2], "450 to 500": [6.9, 0.287, 5.0, 0.31, 9.1], "500 to 550": [6.5, 0.271, 4.1, 0.29, 7.1], "550 to 600": [5.4, 0.27, 3.1, 0.27, 5.8], "600 to 650": [4.3, 0.27, 2.2, 0.26, 3.7], "650 to 700": [3.0, 0.289, 1.5, 0.24, 2.2], "700 to 750": [3.1, 0.235, 1.1, 0.2, 1.8], "750 to 800": [2.3, 0.134, 0.4, 0.12, 1.1], "800 to 850": [1.1, 0.048, 0.1, 0.06, 0.7], "850 to 900": [0.4, 0.011, 0.0, 0.03, 0.3]}}, "dielectric_response": {"method": "Perturbation theory in r²SCAN+rVV10 by our DFT code, on a shifted 2×2×2 mesh, with the ions' part from the harmonic modes at Γ. One soft mode can dominate that part in a cell, so these are medians over every cell.", "known_error": "These weren't themselves checked against measurements. In 356 oxide cells both constants were a median 2% above those of a method in VASP, whose static constant erred by about 25% against measured oxides. That one was 1.6 to 1.8 times too high for five of nine films with much La or Zr, and only 0.4 to 0.6 of the four highest measured constants, those of Nb₂O₅, SrTa₂O₆, LaLuO₃ and a bismuth borate.", "electronic_dielectric_constant": 4.21, "static_dielectric_constant": 20.6, "mean_born_charges_e": {"Hf": 4.88, "O": -2.47, "Ta": 5.68, "Y": 3.93}}, "notes_on_the_results": {"remarks": ["2 of the 6 melts showed Bragg peaks at first, and ended amorphous only when cooled again, faster."]}, "run_times": ["r²SCAN+rVV10 relaxation, perturbation theory with a field and Allen–Feldman sums in our DFT code, 6 runs (98 to 103 atoms): 714 to 857 s each on 16 vCPUs (AMD EPYC)."]}